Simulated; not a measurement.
{"formula": "NaGaTeS", "space_group": "I2_12_12_1", "property": "spin–orbit splittings at the band edges", "method": {"name": "r²SCAN with spin–orbit coupling", "program": "dft", "known_error": "In our tests on 11 semiconductors with no atom heavier than tellurium, r²SCAN's split-off energies were typically 5% under the measured ones (in Carrier and Wei, arXiv:cond-mat/0403409), while its gaps are usually too narrow, and its spin splittings have had only one test against measurement (Sakano et al., arXiv:1205.3005)."}, "notes": ["The bands, and so the gap, were made self-consistent with spin–orbit coupling, with no atom moved.", "Coordinates of k are in the reciprocal axes of the conventional cell.", "The remaining notes are on the crystal's structure and ground state.", "The gap in r²SCAN+rVV10 is typically 20 to 30% too narrow, by our tests."], "caution": "Some of these results are doubtful; see the notes after them.", "values": {"r²SCAN_gap_without_the_coupling_eV": 2.64, "r²SCAN_gap_with_the_coupling_eV": 2.55, "valence_top_at": "near k = (0, 0.03, 0)", "conduction_bottom_at": "Γ", "valence_spin_splitting_meV": 12, "valence_spin_splitting_coefficient_α_eV_Å": 0.24, "conduction_spin_splitting_meV": 0, "conduction_spin_splitting_coefficient_α_eV_Å": "under 0.05"}, "structure": {"cell": {"a": 6.459, "b": 6.862, "c": 9.633}, "sites": [["Na", "4c", 0, 0.25, 0.054], ["Ga", "4c", 0, 0.25, 0.6133], ["Te", "4a", 0.7234, 0, 0.25], ["S", "4b", 0.25, 0.9265, 0]], "relaxed_in": "r²SCAN+rVV10", "starting_structure": "a calculated one from the Open Quantum Materials Database"}, "ground_state": {"method": "r²SCAN+rVV10", "program": "dft", "energy_above_hull_meV_per_atom": 28, "magnetic_order": "none"}, "notes_on_the_results": {"notes": ["Without the coupling, the valence edge at Γ has three levels within 475 meV. With it, the second pair of levels there lies 319 meV lower than the first, and the third 772 meV lower. The closest fit to one threefold level has a split-off energy of 522 meV. That doesn't count as a value, since levels so far apart may be unrelated, and fit by chance.", "Without the coupling, the conduction edge isn't a threefold level that lies clear of the other bands, so it gets no split-off energy.", "Spins at the valence edge: the band's two branches lie 12 meV apart. The edge lies 0.025 Å⁻¹ from Γ, where time reversal makes them meet, and 3.2 meV higher than the band there. Near Γ they part by 2αk, with a linear coefficient α of 0.24 eV Å along [0 1 0], 0.10 along [1 0 0], and next to nothing at right angles to both. The spins turn the opposite way to k as k goes round the point, in Dresselhaus's pattern. Their component along any one axis makes up at most 86% of their squared length, with each direction of k weighted by its splitting squared. Rashba's pattern makes up 0% of the spins' squared length, with the same weights.", "Spins at the conduction edge: the band's two branches lie within 1 meV of each other. Near Γ they have no splitting that is linear in k, or one with a coefficient under 0.05 eV Å. The fit gives about 0.019, which is too small to be resolved here."]}, "run_times": {"this_property": ["r²SCAN single point, 2 runs (8 atoms): 10 s (48 k-points) and 18 s (192 k-points) on 4 vCPUs (Intel Xeon).", "r²SCAN single point with band energies, 2 runs (8 atoms, 48 k-points): 8 s (bands at 4 k-points) and 21 s (bands at 70 k-points) on 4 vCPUs (Intel Xeon).", "r²SCAN+SOC single point with band energies (8 atoms, 48 k-points, with a search for the band edges over many further k-points): 43 s on 16 vCPUs (Intel Xeon).", "Together these used 15 vCPU-minutes."]}}